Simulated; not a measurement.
{"formula": "Ca2Ir3AgSn4", "space_group": "P-4m2", "property": "optical response and colour of a metal", "method": {"name": "r²SCAN", "program": "dft", "known_error": "In our tests on 21 metals, its reflectance near 633 nm missed the measured one by 4 percentage points in the median, but by 19 to 28 in copper, TiN and AuAl₂, and in an earlier test by 38 in VN."}, "notes": ["The spectrum is that of independent particles, without local fields or spin–orbit coupling. The free electrons' damping isn't calculated, but taken as 0.1 eV. The transitions between bands are smeared by 0.1 eV, and their lifetimes, which would smooth peaks and dips, are left out.", "A reflectance is a flat surface's at normal incidence, and the colour is that of its mirror reflection in daylight. They and ε are means over polarisations. The film is free-standing and has that mean ε, and the sunlight is AM1.5G. The sphere is far smaller than the wavelength, and a value for a range is a mean over photon energy.", "The lowest plasmon is taken as the first energy at which ε₁ rises through zero with an ε₂ under 2, or under 5 if that zero is sharp. The strongest peak of energy loss can lie far higher. Over 8 eV ε₁ often grazes zero, so the plasmon can be many eV wide, and another zero could have counted. Its energy hasn't been tested against measurement."], "structure": {"cell": {"a": 4.469, "c": 11.046}, "sites": [["Ca", "2g", 0, 0.5, 0.2534], ["Ir", "1a", 0, 0, 0], ["Ir", "2g", 0, 0.5, 0.6306], ["Ag", "1b", 0.5, 0.5, 0], ["Sn", "1c", 0.5, 0.5, 0.5], ["Sn", "1d", 0, 0, 0.5], ["Sn", "2g", 0, 0.5, 0.8647]], "relaxed_in": "r²SCAN", "starting_structure": "a calculated one from the Alexandria database"}, "values": {"unscreened_plasma_energy_of_free_electrons_eV": 3.99, "least_unscreened_plasma_energy_over_polarisations_eV": 2.91, "polarisation_of_plasmon_and_onset": "across c", "lowest_plasmon_eV": 13.72, "interband_onset_eV": null, "reflectance_percent": {"450 nm": 43, "550 nm": 53, "633 nm": 61, "650 nm": 64}, "permittivity_at_633_nm": {"ε1": -7.2, "ε2": 9.2}, "interband_ε2": {"0.5 eV": 67, "0.75 eV": 63, "1 eV": 41, "1.25 eV": 31, "1.5 eV": 20, "2 eV": 9.0, "3 eV": 7.4, "5 eV": 6.5}, "plasmonic_quality_−ε1/ε2_at_633_nm": 0.78, "colour_CIELAB": {"L*": 78, "a*": 1, "b*": 10, "C*": 10}, "sunlight_absorbed_by_an_opaque_piece_percent": 36, "daylight_through_a_10_nm_film_percent": 40, "width_of_hyperbolic_range_eV": 0.0, "absorption_of_a_small_sphere_in_water_um2_per_um3": {"400 to 700 nm": 29, "700 to 1350 nm": 4.8}, "mean_interband_ε2_from_800_to_2500_nm": 43}, "ground_state": {"method": "r²SCAN", "program": "dft", "energy_above_hull_meV_per_atom": 93, "magnetic_order": "none"}, "notes_on_the_results": {"notes": ["The free electrons' plasma energy is 3.99 eV (4.4 across c and 2.9 along c). The plasmon is given for light polarised across c, where the crystal conducts best. That polarisation's ε₁ first rises through zero at 2.87 eV, but with an ε₂ of 7.2 that is too damped to count as a plasmon. The lowest zero that is sharp, or has little loss, is the plasmon at 13.72 eV.", "Up to 8 eV, the mean ε₂ of the transitions between bands has a local peak of 7.2 at 6.4 eV. For light polarised across c, the ε₂ of the transitions between bands is already over 1 at 0.3 eV, the lowest energy that is looked at, so no onset is given. A clear window, in which it stays under 1 just above the plasmon, is looked for only where the plasmon lies under 5 eV.", "At 633 nm, by axis, ε is −4.9 + 9.3i across c and −12 + 9.0i along c. Depending on the polarisation, it reflects 55% across c and 73% along c, a contrast of 18 points.", "The absorption of a small sphere of it in water has no strong, clear peak between 0.5 and 5 eV. The sphere's plasmon needs ε₁ near −3.5 and a small ε₂.", "From 3.44 eV to 4.06 eV, ε₁ is negative for one polarisation and positive for another, and that is the widest of several such stretches. But to count as hyperbolic it has to be larger in size than ε₂ in both, and no such range is 0.05 eV wide. Within that stretch it comes nearest at 3.72 eV, where ε is 0.65 + 5.3i across c and −0.33 + 6.8i along c."]}, "run_times": {"this_property": ["r²SCAN single point with independent-particle optics (10 atoms, 256 k-points, 128-point k-mesh for the optics, 165 bands, k·p interpolation between the k-points): 3.0 min on 4 vCPUs (Intel Xeon)."]}}